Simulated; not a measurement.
{"formula": "ScAl7N8", "space_group": "Cm", "property": "a dopant's or impurity's charge states, levels and formation energy", "of": {"defect": "As on Al's site", "site": ["Al", "2a", 0.5068, 0, 0.0055]}, "series": ["Guests on Al's site in ScAl7N8 (Cm)", "As on Al's site in different crystals"], "results": {"r²SCAN": {"method": {"name": "r²SCAN supercell at one k-point, searched from several starting structures in PBEsol, corrected for its size, and set against HSE06's band edges, with the energies of the states that are stable or nearly so from a larger supercell of 128 atoms", "program": "VASP 6.6.1 for the supercells and the alignment of the band edges, and our DFT code for the host's permittivities, gap in HSE06 and competing phases, with our own scripts for the search, the relaxations and the size correction", "known_error": "As it's run here, against 16 measured levels of s and p elements on a site (12 in Si or Ge), this method was 0.09 eV off on average, or 7% of the gap (34% at worst), where guessing mid-gap is 31% off. That passed our mark. It gave no value for 2 more. The tests of the method as it's run here weren't blind: the calculation, and our rules for which values count, were refined after results on those cases had been seen, though nothing was fitted to them. Formation energies were checked only for 8 interstitial 3d metals in Si, and were 0.43 eV (16%) from measured ones on average, and mostly too low.", "formation_energies": "They are VASP's, all lowered by 0.05 eV, which is our DFT code's difference from it on single points at a charge of +2, each with its own elements. That is because VASP's PAW files here are lighter."}, "values": {"host_band_gap_in_HSE06_eV": 5.35, "stable_charges": [2, 0, -2, -3, -4], "further_charges_may_be_stable": true, "transition_levels": [{"charges": "+2/0", "above_valence_band_eV": 2.97, "below_conduction_band_eV": 2.37}, {"charges": "0/-2", "above_valence_band_eV": 4.26, "below_conduction_band_eV": 1.08}, {"charges": "-2/-3", "above_valence_band_eV": 5.24, "below_conduction_band_eV": 0.1}, {"charges": "-3/-4", "above_valence_band_eV": 5.26, "below_conduction_band_eV": 0.08}], "formation_energy_with_fermi_level_at_valence_band_top_eV": {"+2": -2.26, "+1": 0.91, "0": 3.69, "-1": 8.02, "-2": 12.21, "-3": 17.46, "-4": 22.72}, "formation_energy_with_fermi_level_in_mid_gap_eV": 3.09, "growth_for_these_energies": {"favours_the_defect": "most", "chemical_potentials_from_elements_at_0_K_eV": {"As": 0.0, "Al": -2.23}, "in_equilibrium_with": ["the phases into which the crystal would decompose, in its place", "elemental As", "N₂ gas at 1000 K and 1 bar", "solid AlN from the Materials Project"]}, "unpaired_electrons": {"+2": 0, "0": 0, "-2": 0, "-3": 1, "-4": 0}}, "bader_charges": {"method": "Bader's partition of r²SCAN's density in our DFT code, on VASP's structures and spins, in units of e. They are usually much smaller than formal charges.", "by_the_cell's_charge": {"+2": {"guest": 2.22, "atom_that_it_replaces": 2.5, "nearest_neighbours": [{"element": "N", "count": 4, "mean_charge": -2.0, "in_the_perfect_crystal": -2.42}]}, "0": {"guest": 1.29, "atom_that_it_replaces": 2.5, "nearest_neighbours": [{"element": "N", "count": 3, "mean_charge": -2.05, "in_the_perfect_crystal": -2.39}]}, "−2": {"guest": 0.24, "atom_that_it_replaces": 2.5, "nearest_neighbours": [{"element": "N", "count": 3, "mean_charge": -2.19, "in_the_perfect_crystal": -2.44}]}, "−3": {"guest": -0.37, "atom_that_it_replaces": 2.5, "nearest_neighbours": [{"element": "N", "count": 2, "mean_charge": -2.27, "in_the_perfect_crystal": -2.5}]}, "−4": {"guest": -0.99, "atom_that_it_replaces": 2.5, "nearest_neighbours": [{"element": "Al", "count": 1, "mean_charge": 2.46, "in_the_perfect_crystal": 2.49}, {"element": "N", "count": 1, "mean_charge": -2.19, "in_the_perfect_crystal": -2.5}]}}}, "second_code": {"method": "Our DFT code repeated the stable states in r²SCAN as single points on VASP's structures and spins, with its own PAW files and its own energies of the elements. It then searched each for a lower electronic state, with the spin free and the atoms held. The structures, the band edges, any change in a larger supercell and any hydrogen-like estimate are taken from the first calculation, so those aren't checked.", "levels_above_valence_band": {"(+2/0)": {"VASP_eV": 2.97, "dft_eV": 2.98, "difference_as_percent_of_the_gap": 0.1}, "(0/−2)": {"VASP_eV": 4.26, "dft_eV": 4.25, "difference_as_percent_of_the_gap": -0.1}, "(−2/−3)": {"VASP_eV": 5.24, "dft_eV": 5.22, "difference_as_percent_of_the_gap": -0.3}, "(−3/−4)": {"VASP_eV": 5.26, "dft_eV": 5.23, "difference_as_percent_of_the_gap": -0.7}}, "formation_energy_from_the_elements_in_mid_gap": {"VASP_eV": 5.37, "dft_eV": 5.31, "difference_as_percent": -1.0}, "search_by_charge": {"+2": "It found no state more than 0.05 eV lower.", "0": "It found no state more than 0.05 eV lower.", "−2": "It found no state more than 0.05 eV lower.", "−3": "It found no state more than 0.05 eV lower.", "−4": "It found no state more than 0.05 eV lower."}}, "g0w0": {"method": "Our DFT code ran G₀W₀ from r²SCAN, without spin–orbit coupling, on the host's own cell, with a k-mesh of 3×3×3, and on the defect's closed shells, with the supercell's 64 sites and one k-point. A closed shell's quasiparticle gives the level with the atoms held, and our own code corrects that for the cell's size, taking its charge as a point. VASP's energy of the relaxation that follows is added where an electron leaves, and subtracted where one arrives. A level that takes several electrons at once is the mean of its steps. These levels weren't converged in the cell's size or checked against measurements, and a d or f level can depend strongly on the functional from which G₀W₀ starts.", "host's_gap_eV": 5.98, "levels": {"(+2/0)": {"r²SCAN's_level_as_percent_of_HSE06's_gap": 56, "G₀W₀'s_level_above_its_valence_band_eV": 3.22, "as_percent_of_its_gap": 54, "steps": [{"from_charge": 2, "to_charge": 1, "G₀W₀'s_level_with_the_atoms_held_eV": 4.7, "r²SCAN's_relaxation_energy_eV": 1.17, "change_in_a_larger_supercell_eV": 0.01}, {"from_charge": 0, "to_charge": 1, "G₀W₀'s_level_with_the_atoms_held_eV": 2.05, "r²SCAN's_relaxation_energy_eV": 0.78, "change_in_a_larger_supercell_eV": 0.08}]}, "(0/−2)": {"r²SCAN's_level_as_percent_of_HSE06's_gap": 80, "G₀W₀'s_level_above_its_valence_band_eV": 4.57, "as_percent_of_its_gap": 76, "steps": [{"from_charge": 0, "to_charge": -1, "G₀W₀'s_level_with_the_atoms_held_eV": 5.94, "r²SCAN's_relaxation_energy_eV": 1.21, "change_in_a_larger_supercell_eV": 0.01}, {"from_charge": -2, "to_charge": -1, "G₀W₀'s_level_with_the_atoms_held_eV": 3.43, "r²SCAN's_relaxation_energy_eV": 0.83, "change_in_a_larger_supercell_eV": 0.14}]}, "(−2/−3)": {"r²SCAN's_level_as_percent_of_HSE06's_gap": 98, "G₀W₀'s_level_above_its_valence_band_eV": 5.69, "as_percent_of_its_gap": 95, "steps": [{"from_charge": -2, "to_charge": -3, "G₀W₀'s_level_with_the_atoms_held_eV": 7.05, "r²SCAN's_relaxation_energy_eV": 1.58, "change_in_a_larger_supercell_eV": 0.23}]}, "(−3/−4)": {"r²SCAN's_level_as_percent_of_HSE06's_gap": 98, "G₀W₀'s_level_above_its_valence_band_eV": 5.56, "as_percent_of_its_gap": 93, "steps": [{"from_charge": -4, "to_charge": -3, "G₀W₀'s_level_with_the_atoms_held_eV": 4.37, "r²SCAN's_relaxation_energy_eV": 1.07, "change_in_a_larger_supercell_eV": 0.12}]}}}}, "HSE06": {"method": {"name": "HSE06 supercell at one k-point, with the atoms relaxed from where r²SCAN left them after a search in PBEsol, and corrected for its size, with r²SCAN's changes of energy in a larger supercell of 128 atoms", "program": "Our DFT code, after the semilocal runs in VASP 6.6.1, with our own scripts for the search, the relaxations and the size correction", "known_error": "As it's run here, against 18 measured levels of s and p elements on a site (13 in Si or Ge), this method was 0.08 eV off on average, or 9% of the gap (36% at worst), and mostly too high, where guessing mid-gap is 32% off. That passed our mark. The tests of the method as it's run here weren't blind: the calculation, and our rules for which values count, were refined after results on those cases had been seen, though nothing was fitted to them."}, "values": {"host_band_gap_eV": 5.35, "stable_charges": [2, 0, -2, -4], "further_charges_may_be_stable": true, "transition_levels": [{"charges": "+2/0", "above_valence_band_eV": 3.01, "below_conduction_band_eV": 2.34}, {"charges": "0/-2", "above_valence_band_eV": 4.23, "below_conduction_band_eV": 1.12}, {"charges": "-2/-4", "above_valence_band_eV": 5.19, "below_conduction_band_eV": 0.16}]}}, "DD-RSH-CAM": {"method": {"name": "DD-RSH-CAM supercell at one k-point, with the atoms relaxed from where r²SCAN left them after a search in PBEsol, and corrected for its size, with r²SCAN's changes of energy in a larger supercell of 128 atoms", "program": "Our DFT code, after the semilocal runs in VASP 6.6.1, with our own scripts for the search, the relaxations and the size correction", "known_error": "As it's run here, against 16 measured levels of s and p elements on a site (13 in Si or Ge), this method was 0.10 eV off on average, or 10% of the gap (42% at worst), and mostly too high, where guessing mid-gap is 31% off. That passed our mark. It gave no value for 2 more. The tests of the method as it's run here weren't blind: the calculation, and our rules for which values count, were refined after results on those cases had been seen, though nothing was fitted to them."}, "values": {"host_band_gap_eV": 6.0, "stable_charges": [2, 0, -2, -4], "further_charges_may_be_stable": true, "transition_levels": [{"charges": "+2/0", "above_valence_band_eV": 3.6, "below_conduction_band_eV": 2.4}, {"charges": "0/-2", "above_valence_band_eV": 4.78, "below_conduction_band_eV": 1.23}, {"charges": "-2/-4", "above_valence_band_eV": 5.72, "below_conduction_band_eV": 0.29}]}}}, "formation_energy_from_the_elements_in_mid_gap": {"about": "The guest comes from its element at 0 K, and any atom that it replaces returns to its own, so no compound limits their chemical potentials. The Fermi level is in the middle of HSE06's gap, and each method has its own lowest charge there. The elements have r²SCAN's structures and magnetic orders in each method, but for weak moments and moves worth under 0.05 eV, and any change that r²SCAN found in a larger supercell is added in each. Unless it's noted otherwise, the r²SCAN and rev-vdW-DF2 values are VASP's, shifted by our DFT code's difference from it on single points in r²SCAN. The HSE06 value comes from the same code and supercells as its levels, with no dispersion forces. The rev-vdW-DF2 value comes from single points in VASP on r²SCAN's structures and spins, at each charge within 0.5 eV of the lowest in r²SCAN. HSE06's and rev-vdW-DF2's formation energies haven't been checked against measurements.", "r²SCAN": {"program": "VASP, shifted towards our DFT code", "charge": 2, "energy_eV": 5.31}, "HSE06": {"program": "our DFT code", "charge": 2, "energy_eV": 5.14, "by_charge_with_fermi_level_at_valence_band_top_eV": {"+2": -0.2, "0": 5.82, "−2": 14.27, "−4": 24.65}}, "rev-vdW-DF2": {"program": "VASP, shifted towards our DFT code", "charge": 2, "energy_eV": 5.31}, "agreement": {"on_the_sign": "they agree", "spread_eV": 0.17, "spread_as_percent_of_the_mean_size": 3}}, "explaining_quantities": {"about": "These are for the first supercell, and the charges that came out stable, except those whose energy is only an estimate. Each functional relaxes from the last one's structure, and stops once it's predicted to gain under 8 meV more (16 in r²SCAN, after its first step), so distances may be a few hundredths of an Å off its own minimum, or still the last one's. One k-point can split bonds that should be equal, by as much as 6% for a soft centre in a narrow gap, and so a splitting of that size doesn't show a real distortion. A guest's move off its site may be false too. Orbitals are Kohn–Sham ones at the supercell's one k-point, which misses the band edges, and count from that functional's own valence-band top with no correction for the cell's charge, so they aren't transition levels. The nearest atoms needn't all be bonded.", "host_band_edges_on_r²SCAN's_structure_with_the_mean_potentials_aligned": {"r²SCAN": {"valence_band_top_eV": 0.0, "conduction_band_bottom_eV": 4.67}, "HSE06": {"valence_band_top_eV": -0.62, "conduction_band_bottom_eV": 4.72}}, "host_static_permittivity_in_r²SCAN_principal_values": [8.4, 8.5, 10.1], "r²SCAN": {"moments_and_shares": "within VASP's atomic spheres", "nearest_atoms_of_the_replaced_atom_Å": {"N": [1.87, 1.87, 1.93, 1.95]}, "by_charge": {"+2": {"no_atom_moved_in_this_functional": true, "nearest_atoms_Å": {"N": [1.81, 1.81, 1.87, 1.87]}, "guest_off_its_site_Å": 0.01, "largest_move_of_a_host_atom_Å": 0.09, "the_cell's_moment_μB": 0, "highest_filled_orbital": {"eV": -0.15, "percent_on_the_guest": 0}, "lowest_empty_orbital": {"eV": 3.95, "percent_on_the_guest": 26}}, "0": {"nearest_atoms_Å": {"N": [1.9, 1.9, 2.04, 2.68]}, "guest_off_its_site_Å": 0.08, "largest_move_of_a_host_atom_Å": 0.66, "the_cell's_moment_μB": 0, "highest_filled_orbital": {"eV": 1.9, "percent_on_the_guest": 24}, "lowest_empty_orbital": {"eV": 4.46, "percent_on_the_guest": 27}}, "-2": {"nearest_atoms_Å": {"N": [2.02, 2.1, 2.45], "Sc": [2.67]}, "guest_off_its_site_Å": 0.51, "largest_move_of_a_host_atom_Å": 0.61, "the_cell's_moment_μB": 0, "highest_filled_orbital": {"eV": 2.4, "percent_on_the_guest": 38}, "lowest_empty_orbital": {"eV": 4.74, "percent_on_the_guest": 28}}, "-3": {"nearest_atoms_Å": {"N": [2.04, 2.4], "Al": [2.53, 2.69]}, "guest_off_its_site_Å": 0.74, "largest_move_of_a_host_atom_Å": 0.63, "the_cell's_moment_μB": 1, "moment_on_the_guest_μB": 0.3, "highest_filled_orbital": {"eV": 2.53, "percent_on_the_guest": 41}, "lowest_empty_orbital": {"eV": 3.66, "percent_on_the_guest": 47}}, "-4": {"nearest_atoms_Å": {"N": [2.07], "Al": [2.51, 2.58, 2.59]}, "largest_move_of_a_host_atom_Å": 1.08, "the_cell's_moment_μB": 0, "highest_filled_orbital": {"eV": 2.45, "percent_on_the_guest": 36}, "lowest_empty_orbital": {"percent_on_the_guest": 18}}}}, "HSE06": {"moments_and_shares": "Hirshfeld's and Voronoi's, in our DFT code", "nearest_atoms_of_the_replaced_atom_Å": {"N": [1.88, 1.88, 1.93, 1.96]}, "by_charge": {"+2": {"nearest_atoms_Å": {"N": [1.79, 1.79, 1.84, 1.85]}, "guest_off_its_site_Å": 0.01, "largest_move_of_a_host_atom_Å": 0.11, "the_cell's_moment_μB": 0, "highest_filled_orbital": {"eV": -0.18, "percent_on_the_guest": 0}, "lowest_empty_orbital": {"eV": 5.08, "percent_on_the_guest": 16}}, "0": {"nearest_atoms_Å": {"N": [1.88, 1.88, 2.0, 2.71]}, "guest_off_its_site_Å": 0.07, "largest_move_of_a_host_atom_Å": 0.69, "the_cell's_moment_μB": 0, "highest_filled_orbital": {"eV": 2.01, "percent_on_the_guest": 24}, "lowest_empty_orbital": {"eV": 5.42, "percent_on_the_guest": 16}}, "-2": {"nearest_atoms_Å": {"N": [2.0, 2.07, 2.47], "Sc": [2.69]}, "guest_off_its_site_Å": 0.49, "largest_move_of_a_host_atom_Å": 0.62, "the_cell's_moment_μB": 0, "highest_filled_orbital": {"eV": 2.59, "percent_on_the_guest": 38}, "lowest_empty_orbital": {"eV": 5.69, "percent_on_the_guest": 23}}, "-4": {"nearest_atoms_Å": {"N": [2.06], "Al": [2.53, 2.61, 2.61]}, "guest_off_its_site_Å": 0.94, "largest_move_of_a_host_atom_Å": 1.05, "the_cell's_moment_μB": 0, "highest_filled_orbital": {"eV": 2.67, "percent_on_the_guest": 35}, "lowest_empty_orbital": {"eV": 5.76, "percent_on_the_guest": 19}}}}, "DD-RSH-CAM": {"moments_and_shares": "Hirshfeld's and Voronoi's, in our DFT code", "nearest_atoms_of_the_replaced_atom_Å": {"N": [1.87, 1.87, 1.94, 1.96]}, "by_charge": {"+2": {"nearest_atoms_Å": {"N": [1.79, 1.79, 1.84, 1.84]}, "guest_off_its_site_Å": 0.01, "largest_move_of_a_host_atom_Å": 0.12, "the_cell's_moment_μB": 0, "highest_filled_orbital": {"eV": -0.2, "percent_on_the_guest": 0}, "lowest_empty_orbital": {"eV": 6.08, "percent_on_the_guest": 14}}, "0": {"nearest_atoms_Å": {"N": [1.88, 1.88, 1.98, 2.73]}, "guest_off_its_site_Å": 0.07, "largest_move_of_a_host_atom_Å": 0.71, "the_cell's_moment_μB": 0, "highest_filled_orbital": {"eV": 2.09, "percent_on_the_guest": 26}, "lowest_empty_orbital": {"eV": 6.31, "percent_on_the_guest": 23}}, "-2": {"nearest_atoms_Å": {"N": [1.99, 2.05, 2.52], "Sc": [2.69]}, "guest_off_its_site_Å": 0.49, "largest_move_of_a_host_atom_Å": 0.65, "the_cell's_moment_μB": 0, "highest_filled_orbital": {"eV": 2.73, "percent_on_the_guest": 39}, "lowest_empty_orbital": {"eV": 6.57, "percent_on_the_guest": 22}}, "-4": {"nearest_atoms_Å": {"N": [2.04], "Al": [2.52, 2.6, 2.61]}, "guest_off_its_site_Å": 0.94, "largest_move_of_a_host_atom_Å": 1.04, "the_cell's_moment_μB": 0, "highest_filled_orbital": {"eV": 2.82, "percent_on_the_guest": 36}, "lowest_empty_orbital": {"eV": 6.67, "percent_on_the_guest": 18}}}}}, "structure": {"host": {"relaxed_in": "r²SCAN", "relaxed_by": "our DFT code", "cell": {"a": 10.037, "b": 6.322, "c": 7.426, "beta": 132.42}, "sites": [["Sc", "2a", 0, 0, 0], ["Al", "2a", 0.0914, 0, 0.6677], ["Al", "2a", 0.5068, 0, 0.0055], ["Al", "2a", 0.5827, 0, 0.6645], ["Al", "4b", 0.2545, 0.253, 0.5017], ["Al", "4b", 0.3413, 0.2476, 0.1728], ["N", "2a", 0.2063, 0, 1.0004], ["N", "2a", 0.2828, 0, 0.6684], ["N", "2a", 0.7005, 0, 0.0034], ["N", "2a", 0.7621, 0, 0.6476], ["N", "4b", 0.0329, 0.2643, 0.1804], ["N", "4b", 0.4455, 0.2523, 0.5034]], "starting_structure": "an ordered model of a disordered alloy, made by putting other elements into a structure from the Materials Project or the Crystallography Open Database and relaxing it with the learned potential PET-OMat"}, "defect_in_r²SCAN": {"supercell_vectors_Å": [[-5.012, 6.322, 5.48], [5.012, 6.322, -5.48], [-5.026, 6.322, -5.484]], "the_16_nearest_atoms_from_the_guest_by_charge_Å": {"+2": [["N", -0.6, 1.43, 0.92], ["N", -0.6, -1.44, 0.92], ["N", -0.55, 0.0, -1.78], ["N", 1.87, 0.0, -0.01], ["N", -2.96, 0.0, -0.03], ["Al", -2.55, 1.57, 0.91], ["Al", -2.55, -1.58, 0.91], ["Al", -2.52, 0.0, -1.86], ["Al", 2.48, 0.0, -1.92], ["Al", 0.02, 1.55, 2.75], ["Al", 2.53, 1.64, 0.94], ["Al", 0.02, -1.56, 2.75], ["Al", 2.54, -1.65, 0.94], ["Sc", -0.03, 3.2, -0.04], ["Sc", -0.03, -3.2, -0.04], ["Al", 0.02, 1.65, -2.78]], "0": [["N", -0.69, 1.48, 0.97], ["N", -0.71, -1.47, 0.98], ["N", -0.63, 0.01, -1.94], ["N", 2.68, 0.01, -0.03], ["N", -3.0, 0.01, -0.06], ["Sc", 0.03, -3.11, -0.03], ["Al", 0.06, -1.55, 2.71], ["Sc", 0.03, 3.13, -0.03], ["Al", 0.06, 1.57, 2.71], ["Al", -2.59, -1.55, 0.9], ["Al", -2.58, 1.57, 0.89], ["Al", -2.53, 0.01, -1.88], ["Al", 0.05, -1.59, -2.79], ["Al", 0.05, 1.61, -2.79], ["Al", 2.66, 0.01, -1.9], ["Al", 2.72, -1.59, 0.9]], "-2": [["N", -0.93, -1.14, 1.39], ["N", -0.91, 0.37, -1.86], ["N", 2.4, 0.36, 0.3], ["Sc", -0.15, -2.66, 0.25], ["Al", -0.16, -1.25, -2.44], ["Al", 2.42, 0.35, -1.59], ["N", -1.04, 2.24, 1.59], ["Al", 2.48, -1.25, 1.24], ["Al", -0.19, 1.97, -2.47], ["Al", -2.74, 0.38, -1.57], ["N", -3.21, 0.4, 0.28], ["Al", -2.77, -1.16, 1.26], ["Al", -0.18, -1.17, 3.06], ["N", 1.79, -1.24, -2.48], ["N", -0.86, -2.81, -1.66], ["Al", 2.45, 1.96, 1.25]], "-3": [["N", -1.1, 0.01, -1.72], ["N", 2.29, 0.01, 0.72], ["Al", 2.22, 0.01, -1.22], ["Al", -0.29, -1.62, -2.13], ["Al", -0.29, 1.64, -2.13], ["N", -1.13, -1.71, 1.94], ["N", -1.13, 1.74, 1.94], ["Sc", -0.31, -2.91, 0.66], ["Sc", -0.31, 2.92, 0.66], ["Al", -2.88, 0.01, -1.23], ["N", 1.66, -1.62, -2.14], ["N", 1.66, 1.63, -2.14], ["Al", 2.35, -1.6, 1.64], ["Al", 2.35, 1.61, 1.64], ["N", -3.33, 0.01, 0.63], ["N", -0.99, -3.13, -1.29]], "-4": [["N", -0.64, 0.0, -1.96], ["Al", -2.32, 0.0, -0.95], ["Al", 0.14, 1.68, -1.96], ["Al", 0.13, -1.69, -1.96], ["Al", 2.5, 0.0, -0.9], ["N", 2.66, 0.0, 1.0], ["N", -0.66, 1.66, 2.22], ["N", -0.66, -1.67, 2.22], ["Sc", 0.07, 2.87, 0.89], ["Sc", 0.07, -2.88, 0.89], ["N", -2.99, 0.0, 0.94], ["N", 2.06, 1.65, -1.89], ["N", 2.06, -1.65, -1.89], ["N", -0.57, 3.17, -1.07], ["N", -0.57, -3.17, -1.07], ["Al", -2.42, 1.51, 1.91]]}}}, "notes": {"on all the methods": ["Charges from +2 to −4 were calculated, in a supercell of 64 atoms whose images lie 9.8 Å apart. There, at one mean-value k-point, away from Γ, VASP relaxed 184 defect structures with PBEsol, and then, with r²SCAN, the best at each charge that the defect held. A relaxation stops, often at its first step in the second functional, once it is predicted to gain under 4 meV more in the first or 8 meV in the second (16 after its first step), and that gain is counted. One that runs out of steps may have up to 50 meV left. The size correction (after Kumagai and Oba) uses a static permittivity of 8.4 to 10.1 by axis. Of the structures in PBEsol, 60 began from random distortions on the reported site, at charges of +2, +1, 0, −1, −2, −3 and −4. Where PBEsol left other forms near the best there, the lowest few were relaxed in r²SCAN too. Last, 17 in PBEsol began from the best structure of a nearby charge. That stage found no clearly lower state that is counted. Since the first supercell's size can decide between close structures, seven more of them, at charges of −1, −3 and −4, were relaxed in r²SCAN in a larger one too. For the charge −4 such a structure lies 0.17 eV (3% of HSE06's gap) below the earlier choice there, and 0.03 eV above it in the first supercell. It takes that one's place in both cells. A structure that was replaced didn't go on to the hybrids, in which it could be the lower. Each of three sites of Al had its own search through the charges. The numbers here are for the site Al2, on which the defect costs least in r²SCAN, to within 0.05 eV, at a charge of 0. Of the five sites that Al has, only three were calculated.", "The levels on the other sites are only for information, and are from r²SCAN's energies in the first supercell, counted from HSE06's valence-band top. On Al4 it costs 0.13 eV less in mid-gap, and has (+2/0) at 3.22 eV; (0/−2) at 4.33 eV; (−2/−4) at 4.90 eV.", "Only the nearest neighbours are listed, so longer bonds may be left out.", "An element's sites are numbered in the order in which the structure lists them.", "Every value leaves out spin–orbit coupling, which in r²SCAN hardly changes the host's gap.", "The host was relaxed with its symmetry kept. On a coarser k-mesh that both codes took, VASP's gap with the supercell's PAW files differs from our DFT code's in HSE06 by −0.011 eV (−0.2%), and in DD-RSH-CAM by −0.051 eV (−0.8%). The conduction-band bottom is set by our DFT code's gap, so depths below it from VASP's cells would change by as much against VASP's own.", "DD-RSH-CAM's share of exact exchange comes from the electronic permittivity in r²SCAN, and wasn't made self-consistent. Fitted to the screening in the random-phase approximation on r²SCAN's bands, its inverse range is 1.42 Å⁻¹.", "The search can still miss a lower structure. In 91 settled defects of a random sample, twelve further random starting structures at each charge that they held lowered the least energy at some Fermi level by over 0.1 eV in 11, in r²SCAN's first supercell. The median of those falls was 0.4 eV (17% of the gap), and the largest 1.9 eV. Counting unstable charges too, 27 of 424 states fell by over 0.1 eV. This record's values include no such further random structures.", "To scale any error here, 0.1 eV is 1.9% of this crystal's gap in HSE06. The tests and other runs of ours that the methods' notes cite mostly used earlier builds of the programs."], "on r²SCAN": ["Aligned by the mean electrostatic potential, HSE06's valence-band top lies 0.62 eV below r²SCAN's, and its conduction-band bottom 0.05 eV above r²SCAN's, whose gap is 4.67 eV with the supercell's settings. Unless it is said below, a deep level stays put while those edges move, so its depth changes by that edge's shift.", "With r²SCAN, VASP also relaxed the states that are stable or nearly so in a larger supercell, of 128 atoms whose images lie 11.9 Å apart, and corrected them likewise. That changed their energies by +0.01 eV at +2, +0.02 eV at +1, +0.10 eV at 0, +0.11 eV at −1, +0.25 eV at −2, +0.47 eV at −3 and +0.59 eV at −4. The results include those changes, while the structures and the relaxation that follows a capture are the first cell's. Any other charge takes the change of the nearest one that was repeated, or of that one's earlier structure where the larger cell chose another. Counting from the valence-band top, and with the structures that the larger cell chose, the first cell alone gave (+2/0) at 2.93 eV; (0/−2) at 4.19 eV; (−2/−3) at 5.02 eV; (−3/−4) at 5.14 eV. A still larger cell might move (−2/−3) and (−3/−4) by up to as much again, either way.", "The level (+2/0) takes more than one electron at once (negative U), and there the charge +1 lies 0.19 eV higher. The level (0/−2) takes more than one electron at once, but there the charge −1 lies 0.07 eV higher, so near that a negative U isn't shown.", "At a charge of +2, it has 4 N at 1.81 to 1.87 Å, where Al had 4 N at 1.87 to 1.95 Å. At a charge of 0, it has 3 N at 1.90 to 2.04 Å, where Al had 4 N at 1.87 to 1.95 Å (of which 1 N is now 2.68 Å away). At a charge of −2, it has 3 N at 2.02 to 2.45 Å, where Al had 4 N at 1.87 to 1.95 Å (of which 1 N is now 2.94 Å away), and lies 0.5 Å off the site. At a charge of −3, with one unpaired electron and 48% of the atoms' spin on one As, it has 2 N at 2.04 to 2.40 Å, where Al had 4 N at 1.87 to 1.95 Å (of which 2 N are now 2.82 to 2.85 Å away), and lies 0.7 Å off the site. At a charge of −4, it has 1 N at 2.07 Å and 1 Al at 2.51 Å, where Al had 4 N at 1.87 to 1.95 Å (of which 3 N are now 2.85 Å away), and lies 1.0 Å off the site, and one N atom has moved 1.1 Å away from the defect's site.", "These energies put the crystal 84 meV per atom above its competing phases of other formulas, so it is taken as level with them, which narrows the chemical potentials' range or fixes them.", "The atoms then move, by 3.4 amu^½ Å in mass-weighted distance, and give 0.78 eV to phonons, so the emission peaks at 2.00 eV. Of that relaxation, 0.25 eV is the correction for the cell's size, mostly for the ions' polarisation beyond it. The motion and its forces are only those within the cell. By the forces that set off that motion, the phonons' mean energy is 69 meV, and so the Huang–Rhys factor is 11. That makes the band 0.54 eV wide at half its height in the cold, and 0.58 eV at 300 K. The two states' parabolas cross 1.3 eV up, which is the classical barrier to capture without light. Any error in HSE06's gap passes into these energies. That isn't among the levels above, since the state at a charge of +1 misses being stable by 0.19 eV where it comes nearest. In that state, with one unpaired electron and 56% of the atoms' spin on one N and one As, it has 4 N at 1.88 to 2.19 Å, where Al had 4 N at 1.87 to 1.95 Å. Stiff modes rule the phonons' mean energy, so the Huang–Rhys factor is a lower bound. The hole is taken from its band's edge, though by this method it first traps itself in this crystal, by 0.40 eV, which would lower the zero-phonon line by as much. In our tests of an earlier version of this method in GaN, emission peaks were 0.15 to 0.9 eV too low, or 4 to 26% of its gap.", "That near the conduction-band bottom, and at so high a charge, (−2/−3) and (−3/−4) may not lie in the gap at all, given the error of the correction for the cell's size.", "N₂ is taken as no richer than at 1000 K and 1 bar, and all else is at 0 K. With the Fermi level less than 1.13 eV above the valence-band top its energy is below zero, so it would form until it had pushed the Fermi level back. No growth is in equilibrium with so unstable a crystal. ", "The size correction reaches 2.9 eV in the first supercell, so the energy at a charge of −3 and −4 is less sure. The charge −3 is stable by only 0.01 eV, which is within this method's error, so it may not be stable at all. HSE06 often makes so wide a gap too narrow, by a few tenths of an eV or, in the widest, by over 2 eV, so levels may lie further from one edge or both than is given, and one just inside the true gap may be missed. The edges' error also passes into the formation energies of charged states, and of those with a shallow or localised carrier.", "The chemical potentials rest on energies at 0 K in r²SCAN, by our DFT code, of the elements, the host and any competing phases, each relaxed within its symmetry and searched for lower magnetic states in small cells. Those phases were picked from lists of known and predicted crystals by earlier calculations and learned potentials' estimates, so one may have been missed. Unmeasured cells that seem to be only the host with a little of the guest weren't counted."], "on HSE06": ["Our DFT code then relaxed the perfect cell and seven of the defect's structures in HSE06, on the same lattice. The perfect cell's atoms moved by up to 0.01 Å, which gained 0.01 eV, and the defect's structures were given the same moves beforehand. The valence-band top and the gap of 5.35 eV are HSE06's by our DFT code for the crystal's own cell, whose atoms were relaxed likewise, but on a k-mesh and with its symmetry kept. That hardly changed the gap.", "At each structure's end our DFT code searched for a lower electronic state, with the net spin free. The atoms were held in that search, so it can miss a state that is lower only once they have moved. For the states that count it found none more than 0.03 eV lower.", "With r²SCAN, VASP also relaxed the states that are stable or nearly so in a larger supercell, of 128 atoms whose images lie 11.9 Å apart, and corrected them likewise. That changed their energies by +0.01 eV at +2, +0.02 eV at +1, +0.10 eV at 0, +0.11 eV at −1, +0.25 eV at −2, +0.47 eV at −3 and +0.59 eV at −4. HSE06 wasn't run in that cell, and its energies at those charges are given the same changes. A still larger cell might move a level by up to as much again, either way. Any other charge takes the change of the nearest one that was repeated, or of that one's earlier structure where the larger cell chose another.", "As the Fermi level rises through the gap, the defect's charge goes from +2 to 0, then −2, then −4. (+2/0) lies 3.01 eV above the valence-band top and 2.34 eV below the conduction-band bottom. It takes more than one electron at once (negative U), and there the charge +1 lies 0.32 eV higher. (0/−2) lies 4.23 eV above the valence-band top and 1.12 eV below the conduction-band bottom. It takes more than one electron at once (negative U), and there the charge −1 lies 0.15 eV higher. (−2/−4) lies 5.19 eV above the valence-band top and 0.16 eV below the conduction-band bottom. It takes more than one electron at once, but there the charge −3 lies 0.05 eV higher, so near that a negative U isn't shown.", "Counting from the valence-band top, the study from r²SCAN's energies, in the same gap, has (+2/0) at 2.97 eV; (0/−2) at 4.26 eV; (−2/−3) at 5.24 eV; (−3/−4) at 5.26 eV.", "At a charge of +2, it has 4 N at 1.79 to 1.85 Å, where Al had 4 N at 1.88 to 1.95 Å. At a charge of 0, it has 3 N at 1.88 to 2.00 Å, where Al had 4 N at 1.88 to 1.95 Å (of which 1 N is now 2.71 Å away). At a charge of −2, it has 2 N at 2.00 to 2.07 Å, where Al had 4 N at 1.88 to 1.95 Å (of which 2 N are now 2.47 to 2.92 Å away), and lies 0.5 Å off the site. At a charge of −4, it has 1 N at 2.06 Å, where Al had 4 N at 1.88 to 1.95 Å (of which 3 N are now 2.84 Å away), and lies 0.9 Å off the site, and one N atom has moved 1.1 Å away from the defect's site.", "The defect's own relaxation in HSE06 gained 0.02 eV at +2, 0.05 eV at +1, 0.03 eV at 0, 0.02 eV at −1, 0.02 eV at −2, 0.02 eV at −3 and 0.01 eV at −4.", "The following capture's numbers are only for information, and aren't settled, since one of its two states isn't counted as stable. At a charge of 0 the defect can capture a hole from the valence-band top, which frees 2.69 eV. The atoms then move, by 4.3 amu^½ Å in mass-weighted distance, and give 0.87 eV to phonons, so the emission peaks at 1.82 eV. Of that relaxation, 0.25 eV is the correction for the cell's size, mostly for the ions' polarisation beyond it. The motion and its forces are only those within the cell. By the forces that set off that motion, the phonons' mean energy is 68 meV, and so the Huang–Rhys factor is 13. That makes the band 0.57 eV wide at half its height in the cold, and 0.61 eV at 300 K. The two states' parabolas cross 0.96 eV up, which is the classical barrier to capture without light. Any error in HSE06's gap passes into these energies. This capture is at the level (+1/0), 2.69 eV above the valence-band top and 2.66 eV below the conduction-band bottom. That isn't among the levels above, since the state at a charge of +1 misses being stable by 0.32 eV where it comes nearest. In that state, with one unpaired electron and 58% of the atoms' spin on one N and one As, it has 3 N at 1.85 to 1.94 Å, where Al had 4 N at 1.88 to 1.95 Å (of which 1 N is now 2.32 Å away).", "That near the conduction-band bottom, and at so high a charge, (−2/−4) may not lie in the gap at all, given the error of the correction for the cell's size.", "HSE06 often makes so wide a gap too narrow, by a few tenths of an eV or, in the widest, by over 2 eV, so levels may lie further from one edge or both than is given, and one just inside the true gap may be missed."], "on DD-RSH-CAM": ["Our DFT code then relaxed the perfect cell and seven of the defect's structures in DD-RSH-CAM, on the same lattice. The perfect cell's atoms moved by up to 0.01 Å, which gained 0.01 eV, and the defect's structures were given the same moves beforehand. The valence-band top and the gap of 6.00 eV are DD-RSH-CAM's by our DFT code for the crystal's own cell, whose atoms were relaxed likewise, but on a k-mesh and with its symmetry kept. That hardly changed the gap. DD-RSH-CAM's share of exact exchange falls from 100% at short range to 22% at long range, which is the inverse of the crystal's electronic permittivity, and is half way between at 0.3 Å.", "At each structure's end our DFT code searched for a lower electronic state, with the net spin free. The atoms were held in that search, so it can miss a state that is lower only once they have moved. For the states that count it found none more than 0.03 eV lower.", "With r²SCAN, VASP also relaxed the states that are stable or nearly so in a larger supercell, of 128 atoms whose images lie 11.9 Å apart, and corrected them likewise. That changed their energies by +0.01 eV at +2, +0.02 eV at +1, +0.10 eV at 0, +0.11 eV at −1, +0.25 eV at −2, +0.47 eV at −3 and +0.59 eV at −4. DD-RSH-CAM wasn't run in that cell, and its energies at those charges are given the same changes. A still larger cell might move a level by up to as much again, either way. Any other charge takes the change of the nearest one that was repeated, or of that one's earlier structure where the larger cell chose another.", "As the Fermi level rises through the gap, the defect's charge goes from +2 to 0, then −2, then −4. (+2/0) lies 3.60 eV above the valence-band top and 2.40 eV below the conduction-band bottom. It takes more than one electron at once (negative U), and there the charge +1 lies 0.33 eV higher. (0/−2) lies 4.78 eV above the valence-band top and 1.23 eV below the conduction-band bottom. It takes more than one electron at once (negative U), and there the charge −1 lies 0.18 eV higher. (−2/−4) lies 5.72 eV above the valence-band top and 0.29 eV below the conduction-band bottom. It takes more than one electron at once, but there the charge −3 lies 0.03 eV higher, so near that a negative U isn't shown.", "Counting from the valence-band top, the study from r²SCAN's energies, in HSE06's gap of 5.3 eV, has (+2/0) at 2.97 eV; (0/−2) at 4.26 eV; (−2/−3) at 5.24 eV; (−3/−4) at 5.26 eV. That puts (+2/0) 2.37 eV, (0/−2) 1.08 eV, (−2/−3) 0.10 eV and (−3/−4) 0.08 eV below HSE06's conduction-band bottom.", "At a charge of +2, it has 4 N at 1.79 to 1.84 Å, where Al had 4 N at 1.87 to 1.96 Å. At a charge of 0, it has 3 N at 1.88 to 1.98 Å, where Al had 4 N at 1.87 to 1.96 Å (of which 1 N is now 2.73 Å away), and one N atom has moved 0.7 Å away from the defect's site. At a charge of −2, it has 2 N at 1.99 to 2.05 Å, where Al had 4 N at 1.87 to 1.96 Å (of which 2 N are now 2.52 to 2.93 Å away), and lies 0.5 Å off the site. At a charge of −4, it has 1 N at 2.04 Å, where Al had 4 N at 1.87 to 1.96 Å (of which 3 N are now 2.86 Å away), and lies 0.9 Å off the site, and one N atom has moved 1.0 Å away from the defect's site.", "The defect's own relaxation in DD-RSH-CAM gained 0.03 eV at +2, 0.10 eV at +1, 0.05 eV at 0, 0.04 eV at −1, 0.04 eV at −2, 0.04 eV at −3 and 0.03 eV at −4.", "The following capture's numbers are only for information, and aren't settled, since one of its two states isn't counted as stable. At a charge of 0 the defect can capture a hole from the valence-band top, which frees 3.27 eV. The atoms then move, by 4.4 amu^½ Å in mass-weighted distance, and give 0.93 eV to phonons, so the emission peaks at 2.34 eV. Of that relaxation, 0.26 eV is the correction for the cell's size, mostly for the ions' polarisation beyond it. The motion and its forces are only those within the cell. By the forces that set off that motion, the phonons' mean energy is 70 meV, and so the Huang–Rhys factor is 13. That makes the band 0.60 eV wide at half its height in the cold, and 0.64 eV at 300 K. The two states' parabolas cross 1.5 eV up, which is the classical barrier to capture without light. Any error in DD-RSH-CAM's gap passes into these energies. This capture is at the level (+1/0), 3.27 eV above the valence-band top and 2.73 eV below the conduction-band bottom. That isn't among the levels above, since the state at a charge of +1 misses being stable by 0.33 eV where it comes nearest. In that state, with one unpaired electron and 61% of the atoms' spin on one N and one As, it has 3 N at 1.84 to 1.94 Å, where Al had 4 N at 1.87 to 1.96 Å (of which 1 N is now 2.36 Å away).", "That near the conduction-band bottom, and at so high a charge, (−2/−4) may not lie in the gap at all, given the error of the correction for the cell's size."]}, "run_times": ["HSE06 single point, with a search for lower states, in our DFT code, 2 runs (64 atoms): 113 to 393 s each on 8 vCPUs (AMD EPYC, Intel Xeon).", "HSE06 relaxation, with a search for lower states, in our DFT code, 8 runs (64 atoms): 65 to 733 s each on 8 vCPUs (AMD EPYC, Intel Xeon).", "HSE06 band edges of the host in our DFT code (16 atoms): 15 s on 16 vCPUs (AMD EPYC).", "HSE06 relaxation of the host's own cell in our DFT code (16 atoms): 73 s on 8 vCPUs (Intel Xeon).", "HSE06 band edges of the host in our DFT code (16 atoms): 43 s on 8 vCPUs (AMD EPYC).", "DD-RSH-CAM single point, with a search for lower states, in our DFT code, 2 runs (64 atoms): 198 to 218 s each on 8 vCPUs (AMD EPYC).", "DD-RSH-CAM relaxation, with a search for lower states, in our DFT code, 8 runs (64 atoms): 95 to 1,995 s each on 8 vCPUs (AMD EPYC, Intel Xeon).", "DD-RSH-CAM band edges of the host in our DFT code (16 atoms): 23 s on 16 vCPUs (AMD EPYC).", "DD-RSH-CAM relaxation of the host's own cell in our DFT code (16 atoms): 127 s on 8 vCPUs (Intel Xeon).", "DD-RSH-CAM band edges of the host in our DFT code (16 atoms): 192 s on 8 vCPUs (Intel Xeon).", "HSE06 single point of a reference in our DFT code, 2 runs (1 to 2 atoms): 12 to 65 s each on 8 vCPUs (AMD EPYC).", "r²SCAN single point, with a search for lower states, in our DFT code, 6 runs (64 atoms): 20 to 81 s each on 8 vCPUs (AMD EPYC, Intel Xeon).", "r²SCAN single point of a reference in our DFT code, 2 runs (1 to 2 atoms): 3 to 7 s each on 8 vCPUs (AMD EPYC).", "G₀W₀ of the host in our DFT code (16 atoms): 19 s on 16 vCPUs (AMD EPYC).", "G₀W₀ of a doped supercell in our DFT code, 4 runs (64 atoms): 79 to 144 s each on 16 vCPUs (Intel Xeon)."]}